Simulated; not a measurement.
{"formula": "NdCo2B2", "space_group": "I4/mmm", "property": "surface energy and work function", "of": {"face": "(0 0 1)", "termination": "half a plane of Nd, with B at 1.64 Å beneath it as cut"}, "method": {"name": "r²SCAN on a slab", "program": "our DFT code", "known_error": "In our r²SCAN tests, work functions were 0.2 eV too low on average and up to 0.7 (37 faces of 16 crystals), and five elements' mean surface energies within 21% of measurement; compounds' are untested."}, "notes": ["The slab has no spin, so any moment that Co would take up at the face is left out.", "The surface stress is rough: in our test on one face of a metal, it went from 0.8 to 1.9 N/m with the mesh and the thickness.", "The cut leaves half of one plane on each side, and a face that ends in a whole plane can have very different values.", "The cut breaks 31.5 Nd–B (3.01 Å), 31.5 Nd–Co (3.06 Å) and 15.7 Nd–Nd (3.56 Å) bonds per nm², besides 7.9 Nd–B (3.34 Å) contacts, for the two new faces together.", "The slab is bare and stoichiometric. A learned potential (PET-OMat) chose its cut and starting positions, from which r²SCAN relaxed it. A reconstruction may have been missed, and no other thickness was tried.", "The remaining notes are on the crystal's structure and ground state.", "Nd is calculated as trivalent, with its 4f electrons held in the core, so their moment and levels are left out. Its PAW file is pslibrary's, regenerated with an added f projector that was set by agreement with VASP."], "caution": "Some of these results are doubtful; see the notes after them.", "structure": {"cell": {"a": 3.564, "c": 9.954}, "sites": [["Nd", "2a", 0, 0, 0], ["Co", "4d", 0, 0.5, 0.25], ["B", "4e", 0, 0, 0.3352]], "relaxed_in": "r²SCAN", "starting_structure": "a calculated one from the Materials Project", "slab": {"atoms": 30, "thickness_A": 14.9, "surface_cell": {"a": 5.04, "b": 5.04, "gamma": 90.0}}}, "values": {"surface_energy_J_per_m2": 1.82, "work_function_eV": 2.0, "tensile_surface_stress_averaged_over_directions_N_per_m": 1.6, "outer_atoms_move_out_from_slab_middle_A": {"Nd": -0.32}}, "ground_state": {"method": "r²SCAN", "program": "our DFT code", "energy_above_hull_meV_per_atom": 0, "magnetic_order_without_4f_moments": "none"}, "notes_on_the_results": {"notes": ["Those differ slightly, which adds to the error of any difference between the runs, and can by itself fail a check.", "Another cut of this face gives 1.85 J/m², as the mean of its two sides.", "The remaining notes are on the crystal's structure and ground state.", "Learned potentials relaxed some other structures of this formula and put them higher, and DFT didn't calculate them, so one may still be lower."]}, "run_times": {"this_property": ["The learned potential PET-OMat, first guess at the structure, which DFT may not use (5 atoms): 8 s on 4 vCPUs (Intel Xeon).", "The learned potential PET-OMat, screening and relaxations of candidate slabs, 3 runs (at most 112 atoms): from 44 s (1 face) to 3.0 min (12 faces) on 16 vCPUs (AMD EPYC), summing to 4.6 min.", "Our DFT code, r²SCAN relaxation in a fixed cell, 3 runs (cell with vacuum): from 33 s (15 atoms, 121 k-points, 4 steps) to 8.4 min (30 atoms, 55 k-points, 5 steps) on 4 vCPUs, summing to 12 min.", "Our DFT code, r²SCAN relaxation in a fixed cell (25 atoms, 121 k-points, cell with vacuum, 6 steps): 43 s on 16 vCPUs (AMD EPYC).", "Our DFT code, r²SCAN single point, 6 runs: from 20 s (5 atoms, 3,584 k-points) to 5.4 min (30 atoms, 128 k-points, cell with vacuum) on 4 vCPUs, summing to 9.8 min.", "Our DFT code, r²SCAN single point (25 atoms, 256 k-points, cell with vacuum): 52 s on 16 vCPUs (AMD EPYC).", "Our DFT code, r²SCAN single point (30 atoms, 121 k-points, cell with vacuum): 3.9 min on 4 vCPUs (Intel Xeon 6975P-C).", "Together these used 3.4 vCPU-hours.", "These runs were for 4 cuts of its faces together."]}}